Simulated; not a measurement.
{"subject": "a clean grain boundary", "material": "Ag (fcc)", "boundary": "Σ43 (335)[1-10] symmetric tilt boundary", "method": "Plane-wave PAW DFT in our DFT code, at 0 K, without vibrations or spin–orbit coupling. The cell is a periodic bicrystal of 44 atoms, with two equivalent boundaries about 14 Å apart. r²SCAN relaxed its atoms (to 0.01 eV/Å, from a shaken start in place of the program's test for saddles) and its third vector, with the other two held at r²SCAN's bulk lattice. The boundary's energy is the bicrystal's excess over the perfect crystal, on the same k-points in the plane. The work of separation is the energy to part one boundary into two faces in the same repeat, so it has no plastic work and no larger reconstruction. The faces are as the cut leaves them, and may keep part of the boundary. r²SCAN relaxed the faces on a coarser mesh, and their energy is on the bicrystal's. The values in PBEsol and RPBE are single points on r²SCAN's structures, scaled evenly to each method's own bulk volume. The bicrystal's mesh has 128 k-points, a Gaussian smearing of 0.15 eV is extrapolated to none, and the smooth cutoff's middle is 450 eV in r²SCAN, 450 eV in PBEsol and 450 eV in RPBE. The search for lower electronic states was on for these energies.", "search": "Potentials only proposed the structures. 10,634 trials, many with annealing, varied the grains' slide and the boundary's number of atoms, in repeats of up to 3 coincidence cells. Most ran on the learned potential NEP89, and the learned potential PET-MAD ranked the best. The first two searches, which were independent, ended on the same energy. r²SCAN relaxed 5 candidates, and this is the lowest that ended soundly, or the simplest within 0.003 J/m² plus 0.7% of it. The cut is the weakest that the potential found among 26 flat and wavy ones, with the two weakest compared in r²SCAN.", "lab_check": "This sort missed its lab check, of clean boundaries in metals. The median of three of our higher-energy boundaries stood for a polycrystal. The energies were measured hot, and ours are at 0 K. Works of separation are unchecked.", "our_tests": "These are of samples from all our crystals. Of 62 boundaries searched again, about three times as long and from other seeds, 4 fell by 3 to 5% in energy and no other by over 1%. In 30, grains 1.7 times as thick changed the energy by 1.3% on average (at most 6.5%), and the excess volume by 0.03 Å (10% of its mean). Relaxing 13 again, with no symmetry and the program's own tolerances and test for saddles, left 12 within 0.5%, while one grain of the other transformed. On six, VASP's r²SCAN was within 3% of our DFT code's in the work of separation, and in the energy within 4%, or 0.003 J/m² for a twin of 0.02.", "doubts": ["Some of these results are doubtful; see the notes after them."], "geometry": {"relation": "The upper grain is the lower one turned by 180° about the boundary's normal.", "disorientation_deg": 60.8, "lower_grain's_directions": {"x": "[1-10]", "y": "[55-6]"}, "r²SCAN_lattice_constants_A": [4.105, 4.105, 4.105], "in_series": ["symmetric tilt about [1-10], at 80.6° (the tilt angle, which is 0° on (001))"]}, "boundary_energy_J_m2": {"r²SCAN": 0.387, "PBEsol": 0.471, "RPBE": 0.307}, "work_of_separation_J_m2": {"r²SCAN": 1.66, "PBEsol": 1.8, "RPBE": 0.95}, "agreement": "The methods agree on the sign of the boundary's energy, and span 42% of r²SCAN's value. The methods agree on the sign of the work of separation, and span 51% of r²SCAN's value.", "r²SCAN_plain_faces": {"about": "r²SCAN relaxed the perfect crystal's slab, 14 Å thick or more and in its smallest repeat, at the flat cut on this plane that the potential found weakest. Where the grains' planes differ, it's the mean of their two slabs. The work to those faces is the work of that cleaving less the boundary's energy.", "work_of_cleaving_the_perfect_crystal_J_m2": 2.04, "work_of_separation_to_those_faces_J_m2": 1.65}, "r²SCAN_form": {"about": "A bond joins atoms within 3.5 Å. An atom is disturbed if its nearest shells, of twelve or more atoms, lie, as a root mean square, over a tenth of the shortest bond from their places in either grain. A hole's radius is the distance from its middle to the nearest nucleus. Counts are for one boundary.", "excess_volume_A3_per_A2": 0.12, "repeat_in_coincidence_cells": 1, "repeat's_area_A2": 27.6, "the_boundary's_plane_is": "no mirror or glide plane", "disturbed_atoms_per_nm2": 47.1, "net_bonds_missing_per_nm2": 3.6, "bonds_cut_in_separation_per_nm2": 43.4, "shortest_distances_A": {"bicrystal": {"Ag–Ag": 2.73}, "bulk": {"Ag–Ag": 2.9}}, "roomiest_hole's_radius_A": {"bicrystal": 2.22, "bulk": 2.05}}, "r²SCAN_sites": {"about": "The 12 most disturbed of the boundary's unlike sites, and then the bulk's.", "columns": ["element", "height_over_the_boundary_A", "in_each_repeat", "bonds", "shortest_bond_A", "mean_bond_A", "voronoi_volume_A3", "bader_charge_e"], "rows": [["Ag", 0.48, 1, 12, 2.85, 2.95, 18.3, 0.01], ["Ag", -0.04, 1, 11, 2.73, 2.85, 16.9, -0.01], ["Ag", -0.89, 1, 11, 2.81, 2.85, 16.9, -0.02], ["Ag", 2.56, 1, 12, 2.73, 2.91, 17.4, 0.0], ["Ag", 1.37, 1, 11, 2.81, 2.89, 17.8, 0.0], ["Ag", -1.08, 1, 13, 2.84, 3.02, 18.4, 0.02], ["Ag", -2.37, 1, 12, 2.77, 2.89, 16.6, -0.02], ["Ag", 3.21, 1, 11, 2.81, 2.88, 17.7, 0.0], ["Ag", -2.25, 1, 12, 2.84, 2.95, 18.0, 0.01], ["Ag", 1.75, 1, 13, 2.88, 2.99, 18.2, 0.01], ["Ag", -3.28, 1, 12, 2.81, 2.9, 16.9, -0.01], ["Ag", -4.73, 1, 11, 2.77, 2.85, 16.8, -0.01], ["Ag", "bulk", null, 12, 2.9, 2.9, 17.3, 0.0]]}, "r²SCAN_other_forms": [{"repeat_in_coincidence_cells": 1, "boundary_energy_J_m2": 0.392, "excess_volume_A3_per_A2": 0.19}], "r²SCAN_structure": {"about": "The relaxed bicrystal, in Cartesian Å. One boundary lies at z = 13.89, and the other at about 0.", "cell": [[2.903, 0.0, 0.0], [-1.451, 9.517, 0.0], [0.0, 0.0, 27.787]], "atoms": ["Ag 1.45 6.24 0.48", "Ag 1.45 3.33 1.37", "Ag 0.00 0.86 1.75", "Ag 0.00 7.85 2.56", "Ag 1.45 5.45 3.21", "Ag 0.00 3.02 3.84", "Ag 1.45 0.60 4.29", "Ag 1.45 7.67 5.04", "Ag 0.00 5.24 5.69", "Ag 1.45 2.82 6.38", "Ag 0.00 0.40 6.76", "Ag 0.00 7.46 7.55", "Ag 1.45 5.07 8.17", "Ag 0.00 2.66 8.97", "Ag 1.45 0.23 9.16", "Ag 1.45 7.40 10.13", "Ag 0.00 5.02 10.61", "Ag 0.00 0.34 11.52", "Ag 1.45 2.78 11.65", "Ag 0.00 7.73 12.81", "Ag 1.45 5.31 13.00", "Ag 1.45 0.86 13.85", "Ag 0.00 3.27 14.37", "Ag 0.00 6.19 15.26", "Ag 1.45 8.65 15.64", "Ag 1.45 1.67 16.46", "Ag 0.00 4.07 17.10", "Ag 1.45 6.50 17.73", "Ag 0.00 8.92 18.18", "Ag 0.00 1.85 18.94", "Ag 1.45 4.28 19.59", "Ag 0.00 6.70 20.27", "Ag 1.45 9.12 20.65", "Ag 1.45 2.05 21.44", "Ag 0.00 4.45 22.07", "Ag 1.45 6.85 22.87", "Ag 0.00 9.28 23.06", "Ag 0.00 2.12 24.02", "Ag 1.45 4.50 24.50", "Ag 1.45 9.18 25.42", "Ag 0.00 6.74 25.54", "Ag 1.45 1.78 26.70", "Ag 0.00 4.21 26.90", "Ag 0.00 8.66 27.74"]}, "notes_on_the_results": {"doubts": ["A lower candidate was set aside, since its grains had distorted to their middles or its relaxation hadn't ended.", "The grains are distorted even in their middles (an atom's neighbours lie up to 0.17 Å from their places), so the two boundaries interact. ", "Its other forms may differ from it only in their grains' thickness."]}, "run_times": ["search for the boundary's low forms, on the learned potential NEP89 (in LAMMPS) and the learned potential PET-MAD, 4 runs: 806 to 1,038 s each on 16 vCPUs (AMD EPYC, Intel Xeon).", "r²SCAN relaxation of the bulk, in our DFT code (1 atoms): 17 s on 16 vCPUs (AMD EPYC).", "r²SCAN relaxation of one form of the boundary, with single points of it and of the perfect crystal, in our DFT code, 5 runs (40 to 44 atoms): 284 to 1,675 s each on 16 vCPUs (Intel Xeon).", "r²SCAN single points of the bicrystal and the perfect crystal, in our DFT code, 2 runs (20 to 44 atoms): 1,015 to 2,162 s each on 16 vCPUs (Intel Xeon).", "search for the weakest cut, on the learned potential PET-MAD (44 atoms): 45 s on 16 vCPUs (Intel Xeon).", "r²SCAN relaxation and single point of the cleaved cell, in our DFT code, 2 runs (44 atoms): 491 to 1,381 s each on 16 vCPUs (AMD EPYC, Intel Xeon).", "PBEsol relaxation of the bulk, in our DFT code (1 atoms): 20 s on 16 vCPUs (AMD EPYC).", "PBEsol single points of the bicrystal and the perfect crystal, in our DFT code (44 atoms): 192 s on 16 vCPUs (AMD EPYC).", "PBEsol single point of the cleaved cell, in our DFT code (44 atoms): 169 s on 16 vCPUs (AMD EPYC).", "RPBE relaxation of the bulk, in our DFT code (1 atoms): 13 s on 16 vCPUs (AMD EPYC).", "RPBE single points of the bicrystal and the perfect crystal, in our DFT code (44 atoms): 302 s on 16 vCPUs (Intel Xeon).", "RPBE single point of the cleaved cell, in our DFT code (44 atoms): 177 s on 16 vCPUs (AMD EPYC).", "search for the perfect crystal's weakest flat cut, on the learned potential PET-MAD (23 atoms): 18 s on 8 vCPUs (AMD EPYC).", "r²SCAN relaxation and single point of the cleaved cell, in our DFT code (23 atoms): 648 s on 8 vCPUs (Intel Xeon)."]}